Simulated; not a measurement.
{"formula": "LiCoRhF6", "space_group": "P4_2nm", "property": "refractive index and optical absorption", "method": {"name": "r²SCAN+U by independent particles, moved to HSE06's gap, without excitons, local fields, phonons or spin–orbit coupling", "program": "dft", "known_error": "We have no test on magnets, and in our tests on 54 other crystals with direct gaps over 1.2 eV, it missed the refractive index measured below the gap by 3% on average."}, "notes": ["In a magnet one shift for all transitions is crude, and those within an ion's own shell, which colour many such crystals, are missing.", "The onsets share the error of HSE06's gap. In our tests on 44 magnetic insulators of 3d metals, HSE06 missed the measured gap, mostly an edge of absorption, by 0.7 eV on average, and was usually too wide.", "The remaining notes are on the crystal's structure and ground state.", "In our tests on five chlorides and bromides, the gap in r²SCAN with a U was up to 1.5 eV too narrow. We have tested no fluoride, whose gap may be several eV too narrow.", "r²SCAN+U can choose the wrong magnetic order, or give one to a crystal that really has none."], "caution": "Some of these results are doubtful; see the notes after them.", "structure": {"cell": {"a": 4.652, "c": 9.307}, "sites": [["Li", "2a", 0, 0, 0], ["Co", "2a", 0, 0, 0.3297], ["Rh", "2a", 0, 0, 0.6655], ["F", "4c", 0.1946, 0.1946, 0.5025], ["F", "4c", 0.1941, 0.1941, 0.8299], ["F", "4c", 0.1986, 0.1986, 0.1625]], "relaxed_in": "r²SCAN+U (U = 2.3 eV on Co)", "starting_structure": "a calculated one from the Alexandria database"}, "values": {"refractive_index_at_long_wavelengths": 1.66, "electronic_permittivity": 2.76, "refractive_index_at_589_nm": 1.69, "refractive_index_at_589_nm_by_polarisation": {"across c": 1.67, "along c": 1.72}, "birefringence_at_long_wavelengths": 0.044, "birefringence_at_589_nm": 0.046, "abbe_number": 33, "onset_of_direct_absorption_at_1_per_μm_eV": 4.09, "onset_above_band_gap_eV": 0.13, "onset_of_direct_absorption_at_10_per_μm_eV": 4.67, "direct_absorption_at_589_nm_per_μm": 0, "efficiency_of_an_ideal_solar_cell_0.5_μm_thick_by_direct_absorption_percent": 0.0}, "ground_state": {"method": "r²SCAN+U", "program": "dft", "energy_above_hull_meV_per_atom": 0, "magnetic_order": "antiferromagnetic"}, "notes_on_the_results": {"notes": ["Every transition is moved up by 1.49 eV, which makes the least direct gap 3.99 eV, as in HSE06. The band gap in HSE06 is 3.96 eV, and without phonons nothing is absorbed between the two.", "The transition across r²SCAN+U's least direct gap is forbidden or nearly so: its Kane energy 2|p|²/m is under 0.01 eV. No transition at that point up to 3.0 eV higher has a mean Kane energy of 1 eV.", "The polarisations' onsets lie close together: their spread, from where one reaches 1 per μm to where all do, is 0.06 eV.", "Up to 11 eV, the mean ε₂, smoothed by 0.1 eV, has peaks of 1.0 at 4.8 eV, 1.3 at 5.8 eV, 0.98 at 6.6 eV and 4.6 at 8.6 eV.", "The order of its spins splits polarisations that the given structure makes alike, so the spread of the onsets is unsure, and the birefringence may owe something to that order."]}, "run_times": {"this_property": ["HSE06 single point with band energies (36 atoms, 45 k-points, bands at 7 k-points, spin-polarised): 2.8 min on 32 vCPUs (Intel Xeon).", "r²SCAN+U single point with independent-particle optics (36 atoms, 96 k-points, 292 bands, k·p interpolation between the k-points, spin-polarised): 2.8 min on 16 vCPUs (AMD EPYC).", "r²SCAN+U single point with independent-particle optics (36 atoms, 96 k-points, 1 k-point for the optics, 93 empty bands, spin-polarised): 3.0 min on 16 vCPUs (Intel Xeon).", "Together these used 3.0 vCPU-hours."]}}